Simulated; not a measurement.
{"film": "amorphous InGaZnO₄", "guest": "Ga", "method": "Plane-wave PAW DFT in our DFT code, at Γ, in fixed periodic cells with one added atom of the guest. Many starts were proposed by a learned potential, and r²SCAN found every structure here, with a cutoff of 330 eV, coarse grids and a held total spin. Energies are single points at those structures, with a free spin and the program's search for lower electronic states, in r²SCAN, r²SCAN+rVV10 and PBEsol at 570 eV, and in HSE06 and DD-PBE0 at 510 eV. (The cutoffs are smooth, and the program's warnings quote their upper ends, 10% higher.) Another method may prefer another site, spin or path than r²SCAN's. DD-PBE0 is PBE0 with 1/ε∞ of exact exchange, here 0.25. A full shell with a wide gap was tested for a magnetic state only in r²SCAN. There is no spin–orbit coupling, and no thermal or zero-point term. A cell's highest filled and lowest empty Kohn–Sham levels are given where they lie at the guest, shifted for its images, which can put them outside the gap.", "cells": "The film is modelled by 6 periodic cells, with no surface, which were chosen from 8 for a low energy and a wide gap. First the learned potential PET-MAD-S 1.6 quenched them from the melt at a median rate of about 60 K/ps, with springs to keep hot anions from pairing. r²SCAN, in an earlier build of our DFT code, then aged each by keeping whichever of over 100 local disturbances lowered it, and r²SCAN+rVV10 relaxed it to zero stress. This record uses 3 of them.", "check_against_measurements": "We found no measured energy of solution or charge level to check these against. Ten ions' bonds in silica, two silicate glasses and As₂Se₃ were a mean of 3.7% from those in X-ray absorption, and mostly too long, which missed our mark of 3%. The measured ions have compensating charges nearby, which these lack, and six are in a glass of another composition.", "known_errors": "Cells scatter by a median 0.14 eV, and in 10 trials another seed's first search moved the stablest energy by a mean of 0.15 eV (each about 6% of a typical one), and at worst by 0.65 eV. In cells four times as large, 9 energies at charge +1 moved by a mean of 0.02 eV (about 1%), 16 at +2 by 0.10 eV (2%), and 10 at higher charges by 0.25 eV (5%), and at worst by 0.53 eV. About a tenth of charged sites have a potential that is centred away from the guest, and can be further off. VASP's r²SCAN, at the same structures, differed from 21 energies of solution by a mean of 0.04 eV (1.5%). A search twice as hard found a site over 0.1 eV lower for 16 of 81 charges, and ended that much higher for 3. Real films have rarer and deeper sites, and other defects, than a few small cells do, and their density may differ.", "film_alone": {"atoms_in_a_cell": {"Ga": 15, "In": 15, "O": 60, "Zn": 15}, "density_g_per_cm3": 6.12, "r²SCAN_permittivity_at_Γ_as_a_median_of_three_cells": {"static": 12.6, "optical": 3.97}, "gap_at_Γ_eV": {"r²SCAN": 1.51, "r²SCAN+rVV10": 1.47, "PBEsol": 0.96, "HSE06": 2.66, "DD-PBE0": 3.38}}, "definitions": "An energy of solution is that of moving one atom from its own crystal (orthorhombic (α) Ga, relaxed in each semilocal method on a dense mesh), or from the vacuum, to the lowest site found in a cell. Any electrons go to or from the middle of that method's gap. A real contact sets another Fermi level, and each eV higher adds the charge × 1 eV, so a negative energy needn't mean that the metal dissolves. A charge is the whole cell's, and needn't be the guest's oxidation state. Its images are corrected by Kumagai and Oba's scheme. Charges from 0 to +3 were tried. A learned potential relaxed over 100 starts in a cell, in its voids and its bonds, and at each charge r²SCAN relaxed the lowest few and some others. In cell 1 r²SCAN also started from low sites found there for Co, Al and Ni. In cell 2 r²SCAN also started from low sites found there for Ni, Rh and Al. In cell 3 r²SCAN also started from low sites found there for Mn, Rh and Al. The guest replaces no atom, so a slow reaction with the film could end lower. A charge has values only if r²SCAN leaves no loose electron, hole or spin in the film in at least half of the cells, though the film's own bonds may take up or give a pair of electrons. A level under 0 or over the gap lies in a band. Two of the film's atoms count as bonded up to 0.33 Å over their covalent radii's sum, unless both are Si, Ge, B or P and they share two or more N, O or C neighbours. A bond is listed as broken or made only if their distance also changes by over 0.5 Å, and a metal's contacts with metals, Si or Ge aren't listed.", "stablest_charge_at_mid-gap": {"r²SCAN": "+3", "r²SCAN+rVV10": "+3", "PBEsol": "+3", "HSE06": "+3", "DD-PBE0": "+3"}, "its_mean_energy_of_solution_eV": {"from_its_crystal": {"r²SCAN": -4.28, "r²SCAN+rVV10": -4.51, "PBEsol": -4.31}, "from_the_free_atom": {"r²SCAN": -7.11, "r²SCAN+rVV10": -7.54, "PBEsol": -7.38, "HSE06": -7.68, "DD-PBE0": -7.77}}, "references'_moments_μB": {"the_free_atom": 1.0}, "methods_agree_on": {"the_sign_from_its_crystal": true, "the_sign_from_the_free_atom": true}, "by_charge": {"+3": {"mean_from_its_crystal_eV": {"r²SCAN": -4.28, "r²SCAN+rVV10": -4.51, "PBEsol": -4.31}, "mean_from_the_free_atom_eV": {"r²SCAN": -7.11, "r²SCAN+rVV10": -7.54, "PBEsol": -7.38, "HSE06": -7.68, "DD-PBE0": -7.77}, "r²SCAN_lowest_sites": {"cell 1": {"from_its_crystal_eV": -3.89, "charge_correction_in_that_eV": 1.07, "film's_bonds_changed": {"broken": {"Ga–O": 2, "Zn–O": 5}, "made": {"Ga–O": 2, "Zn–O": 3}}, "neighbours_Å": "O 1.93, O 1.97, O 1.99, O 1.99, O 1.99", "guest's_Bader_charge_e": 2.0, "cell's_moment_μB": 0, "atoms_within_3.6_Å_of_the_guest_xyz": "O -0.96 1.43 0.85; O 0.83 -1.38 -1.13; O -1.17 -1.46 0.68; O 1.57 1.08 -0.58; O -1.29 0.18 -1.50; O 1.37 0.46 2.21; Ga -0.36 -1.13 -2.78; In -2.85 -1.13 -0.71; Ga -1.33 1.84 -2.24; In -0.26 -3.21 -0.36; Zn 1.20 3.02 -0.38; Zn 3.29 0.40 0.07; In 0.03 2.23 2.53; Ga -2.67 2.09 0.56; O 0.55 0.47 -3.37; O -1.51 -2.44 -1.96; In 2.42 0.62 -2.57; Ga 0.64 -0.72 3.46"}, "cell 2": {"from_its_crystal_eV": -4.65, "charge_correction_in_that_eV": 0.88, "film's_bonds_changed": {"broken": {"Ga–O": 6, "In–O": 9, "Zn–O": 8}, "made": {"Ga–O": 6, "In–O": 12, "Zn–O": 8}}, "neighbours_Å": "O 1.91, O 1.93, O 1.98, O 1.98, O 2.05", "guest's_Bader_charge_e": 1.99, "cell's_moment_μB": 0, "atoms_within_3.6_Å_of_the_guest_xyz": "O -0.40 1.58 -0.99; O 1.28 -1.31 -0.58; O -1.67 0.24 1.03; O 1.22 0.85 1.30; O -1.28 -1.08 -1.18; O 0.12 -1.86 2.00; Ga -2.51 -1.22 0.23; Zn 0.06 -2.41 -1.81; O 2.31 1.76 -1.17; Ga -1.98 2.42 -0.29; Zn -1.59 0.15 -2.76; Zn 1.63 -2.55 0.98; Ga 2.85 1.38 0.53; Ga 0.87 2.88 -1.27; Zn 0.39 2.65 1.93; In 1.17 -0.40 3.12; Zn 3.05 -0.98 -1.31; Ga -1.93 1.14 2.66; O -1.52 2.72 1.56"}, "cell 3": {"from_its_crystal_eV": -4.3, "charge_correction_in_that_eV": 0.73, "film's_bonds_changed": {"broken": {"Ga–O": 8, "In–O": 6, "Zn–O": 9}, "made": {"Ga–O": 4, "In–O": 5, "Zn–O": 10}}, "neighbours_Å": "O 1.78, O 1.85, O 1.89, O 1.92", "guest's_Bader_charge_e": 1.92, "cell's_moment_μB": 0, "atoms_within_3.6_Å_of_the_guest_xyz": "O -0.08 0.50 1.71; O 1.52 0.69 -0.79; O -0.31 -1.81 -0.42; O -1.21 0.85 -1.23; In 0.46 1.36 -2.68; Zn 1.66 0.78 2.43; In 0.46 -2.10 -2.42; In -2.31 -2.36 0.27; Zn -2.41 -0.37 -2.26; Zn 2.03 2.63 -0.37; In -2.34 2.51 -0.35; In -1.91 0.49 2.84; O -2.30 -1.55 2.17"}}}}, "charges_with_no_value": {"0": "In r²SCAN an electron lies in the film, away from the guest, in most or all of the cells.", "+1": "In r²SCAN an electron lies in the film, away from the guest, in most or all of the cells.", "+2": "In r²SCAN an electron lies in the film, away from the guest, in most or all of the cells."}, "run_times": ["the guest's starting places, by geometry alone, 3 runs: 5 s each on 4 vCPUs (AMD EPYC).", "relaxations with a learned potential, and not DFT, 24 runs (106 atoms): 4 to 36 s each on one shared H100.", "relaxations at each charge, in r²SCAN at the searches' cutoff, in our DFT code, 3 runs (106 atoms): 590 to 847 s each on 8 vCPUs (AMD EPYC).", "relaxations at each charge, in r²SCAN at the searches' cutoff, in our DFT code, 7 runs (106 atoms): 2 to 132 s each on 4 vCPUs (AMD EPYC, AMD EPYC 9755, Intel Xeon).", "relaxations of the film with the guest taken out, in r²SCAN at the searches' cutoff, in our DFT code, 6 runs (105 atoms): 189 to 421 s each on 4 vCPUs (AMD EPYC 9755).", "single points in r²SCAN, with the search for lower states, in our DFT code, 6 runs (105 atoms): 59 to 113 s each on 8 vCPUs (AMD EPYC 9755).", "single points in r²SCAN, then r²SCAN+rVV10, then PBEsol, with the search for lower states, in our DFT code, 6 runs (105 to 106 atoms): 70 to 177 s each on 8 vCPUs (AMD EPYC, AMD EPYC 9755, Intel Xeon).", "single points in HSE06, then DD-PBE0, with the search for lower states, in our DFT code, 3 runs (105 atoms): 19 to 26 s each on one H200.", "single points in HSE06, then DD-PBE0, with the search for lower states, in our DFT code, 3 runs (106 atoms): 17 to 27 s each on one H100.", "the free atom in r²SCAN, in our DFT code (1 atoms): 166 s on 8 vCPUs (AMD EPYC).", "the free atom in r²SCAN+rVV10, in our DFT code (1 atoms): 173 s on 8 vCPUs (AMD EPYC).", "the free atom in PBEsol, in our DFT code (1 atoms): 154 s on 8 vCPUs (AMD EPYC).", "the free atom in HSE06, in our DFT code (1 atoms): 164 s on 8 vCPUs (AMD EPYC).", "the free atom in DD-PBE0, in our DFT code (1 atoms): 158 s on 8 vCPUs (AMD EPYC).", "the guest's own crystal, relaxed in r²SCAN, in our DFT code (4 atoms): 36 s on 8 vCPUs (AMD EPYC).", "the guest's own crystal, relaxed in r²SCAN+rVV10, in our DFT code (4 atoms): 31 s on 8 vCPUs (AMD EPYC).", "the guest's own crystal, relaxed in PBEsol, in our DFT code (4 atoms): 22 s on 8 vCPUs (AMD EPYC)."]}